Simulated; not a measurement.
{"formula": "Ca5In6", "space_group": "Immm", "property": "optical response and colour of a metal", "method": {"name": "r²SCAN", "program": "dft", "known_error": "In our tests on 21 metals, its reflectance near 633 nm missed the measured one by 4 percentage points in the median, but by 19 to 28 in copper, TiN and AuAl₂, and in an earlier test by 38 in VN."}, "notes": ["The spectrum is that of independent particles, without local fields or spin–orbit coupling. The free electrons' damping isn't calculated, but taken as 0.1 eV. The transitions between bands are smeared by 0.1 eV, and their lifetimes, which would smooth peaks and dips, are left out.", "A reflectance is a flat surface's at normal incidence, and the colour is that of its mirror reflection in daylight. They and ε are means over polarisations. The film is free-standing and has that mean ε, and the sunlight is AM1.5G. The sphere is far smaller than the wavelength, and a value for a range is a mean over photon energy.", "The lowest plasmon is taken as the first energy at which ε₁ rises through zero with an ε₂ under 2, or under 5 if that zero is sharp. The strongest peak of energy loss can lie far higher. Over 8 eV ε₁ often grazes zero, so the plasmon can be many eV wide, and another zero could have counted. Its energy hasn't been tested against measurement."], "structure": {"cell": {"a": 5.363, "b": 7.478, "c": 15.726}, "sites": [["Ca", "2a", 0, 0, 0], ["Ca", "4i", 0, 0, 0.3105], ["Ca", "4j", 0.5, 0, 0.1576], ["In", "4h", 0, 0.1991, 0.5], ["In", "8l", 0, 0.2916, 0.1469]], "relaxed_in": "r²SCAN", "starting_structure": "a calculated one from the Alexandria database"}, "values": {"unscreened_plasma_energy_of_free_electrons_eV": 4.77, "least_unscreened_plasma_energy_over_polarisations_eV": 2.81, "polarisation_of_plasmon_and_onset": "along c", "lowest_plasmon_eV": 11.02, "interband_onset_eV": null, "reflectance_percent": {"450 nm": 56, "550 nm": 55, "633 nm": 65, "650 nm": 67}, "permittivity_at_633_nm": {"ε1": -9.0, "ε2": 11}, "interband_ε2": {"0.5 eV": 43, "0.75 eV": 29, "1 eV": 33, "1.25 eV": 26, "1.5 eV": 20, "2 eV": 11, "3 eV": 7.6, "5 eV": 4.4}, "plasmonic_quality_−ε1/ε2_at_633_nm": 0.8, "colour_CIELAB": {"L*": 80, "a*": 6, "b*": 2, "C*": 6}, "sunlight_absorbed_by_an_opaque_piece_percent": 33, "daylight_through_a_10_nm_film_percent": 36, "width_of_hyperbolic_range_eV": 0.0, "absorption_of_a_small_sphere_in_water_um2_per_um3": {"400 to 700 nm": 26, "700 to 1350 nm": 4.9}, "mean_interband_ε2_from_800_to_2500_nm": 29}, "ground_state": {"method": "r²SCAN", "program": "dft", "energy_above_hull_meV_per_atom": 108, "magnetic_order": "none"}, "notes_on_the_results": {"notes": ["The free electrons' plasma energy is 4.77 eV (5.5 along a, 2.8 along b and 5.5 along c). The plasmon is given for light polarised along c, where the crystal conducts best. With the transitions between bands, the lowest plasmon lies at 11.02 eV, where that polarisation's ε₁ rises through zero and ε₂, with the free electrons' part, is 0.28.", "For light polarised along c, the ε₂ of the transitions between bands is already over 1 at 0.3 eV, the lowest energy that is looked at, so no onset is given. A clear window, in which it stays under 1 just above the plasmon, is looked for only where the plasmon lies under 5 eV.", "At 633 nm, depending on the polarisation, it reflects 65% along a, 64% along b and 67% along c, a contrast of 3 points.", "The absorption of a small sphere of it in water has no strong, clear peak between 0.5 and 5 eV, but rises to 114 μm² per μm³ by 5 eV. The sphere's plasmon needs ε₁ near −3.5 and a small ε₂.", "From 0.47 eV to 1.10 eV, ε₁ is negative for one polarisation and positive for another. But to count as hyperbolic it has to be larger in size than ε₂ in both, and no such range is 0.05 eV wide. Within that stretch it comes nearest at 0.76 eV, where ε is −60 + 27i along a, 29 + 38i along b and −60 + 36i along c."]}, "run_times": {"this_property": ["r²SCAN single point with independent-particle optics (11 atoms, 192 k-points, 96-point k-mesh for the optics, 176 bands, k·p interpolation between the k-points): 3.7 min on 4 vCPUs (Intel Xeon)."]}}